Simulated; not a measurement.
{"formula": "YBi2MnO6", "space_group": "P1", "property": "effective masses", "method": {"name": "r²SCAN+U without spin–orbit coupling or phonons, as the bare bands' conductivity masses, averaged over each edge's carriers at 300 K", "program": "The DFT code and BoltzTraP2 26.3.1", "known_error": "We have no test on magnets, whose masses depend strongly on the functional and the U."}, "notes": ["A carrier's mass is the harmonic mean over directions.", "The distance to the next band is the least at one k-point, among the states within 0.1 eV of the edge.", "A density-of-states mass is that of one band with both spins which would hold as many carriers.", "Spin–orbit coupling on its heavy atoms can change the masses markedly.", "The moments are held in their order, which a real crystal may have lost at 300 K. Another order, even of nearly the same energy, can halve or double a heavy mass.", "These masses can depend strongly on the U, and with the same U two codes differed by a quarter in one of our tests. Real carriers in such a crystal may hop as small polarons, which are left out.", "Coordinates of k are in the reciprocal axes of the conventional cell.", "The remaining notes are on the crystal's structure and ground state.", "In our tests on oxides, the gap in r²SCAN with a U missed measured ones by 0.5 eV on average, and was about as often too wide as too narrow.", "r²SCAN+U can choose the wrong magnetic order, or give one to a crystal that really has none."], "caution": "The crystal's structure or ground state is in some doubt; see the notes after the results.", "values": {"electron_mass_mₑ": 2.3, "electron_masses_by_direction_mₑ": {"at 4° from a": 1.3, "at 4° from b": 2.1, "at 2° from the normal to the ab plane": 17}, "electron_density_of_states_mass_mₑ": 2.5, "effective_density_of_conduction_states_at_300_K_per_cm3": 9.8e+19, "conduction_bottom_at": "zone-boundary point k = (0.5, −0.5, 0)", "distance_to_the_next_conduction_band_of_its_spin_eV": 1.15, "distance_to_the_conduction_bottom_of_the_other_spin_eV": 0.88, "hole_mass_mₑ": 2.0, "hole_masses_by_direction_mₑ": {"at 4° from the normal to the ab plane": 0.89, "at 17° from [110]": 3.8, "at 14° from [1−10]": 8.4}, "hole_density_of_states_mass_mₑ": 2.0, "effective_density_of_valence_states_at_300_K_per_cm3": 6.9e+19, "valence_top_at": "zone-boundary point k = (0.5, 0, 0)", "distance_to_the_next_valence_band_of_its_spin_eV": 0.27, "distance_to_the_valence_top_of_the_other_spin_eV": 0.5}, "structure": {"cell": {"a": 5.543, "b": 5.789, "c": 6.037, "alpha": 118.32, "beta": 117.33, "gamma": 90.26}, "sites": [["Y", "1a", 0, 0, 0], ["Bi", "1a", 0.2503, 0.829, 0.549], ["Bi", "1a", 0.7973, 0.3465, 0.5756], ["Mn", "1a", 0.4947, 0.465, 0.9579], ["O", "1a", 0.1418, 0.157, 0.46], ["O", "1a", 0.1974, 0.6372, 0.9675], ["O", "1a", 0.3363, 0.1717, 0.9736], ["O", "1a", 0.6321, 0.6754, 0.8476], ["O", "1a", 0.7343, 0.2431, 0.8763], ["O", "1a", 0.8411, 0.6943, 0.4867]], "relaxed_in": "r²SCAN+U (U = 1.7 eV on Mn)", "starting_structure": "a calculated one from the Alexandria database"}, "ground_state": {"method": "r²SCAN+U", "program": "dft", "energy_above_hull_meV_per_atom": 90, "magnetic_order": "ferromagnetic", "kind_of_order_is_decided_in_this_method": false}, "notes_on_the_results": {"notes": ["The remaining notes are on the crystal's structure and ground state.", "The magnetic order is undecided, since the lowest states are too close to rank with confidence.", "The gap depends on the order: in r²SCAN+U and on the same k-points, another state, with opposed spins and no net moment, has a gap that is 0.08 eV wider."]}, "run_times": {"this_property": ["r²SCAN+U single point with band energies, 5 runs (10 atoms, 288 k-points, spin-polarised): from 33 s (bands at 320 k-points) to 43 s (bands at 296 k-points) on 16 vCPUs (AMD EPYC), summing to 3.1 min.", "BoltzTraP2, band interpolation and Boltzmann transport (10 atoms, 4 bands, 717 irreducible k-points): 17 s on 4 vCPUs (AMD EPYC).", "Together these used 50 vCPU-minutes."]}}